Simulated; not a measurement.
{"formula": "KNiP3O9", "space_group": "R3", "property": "electronic permittivity and Born charges", "method": {"name": "HSE06 perturbation theory, with the ions held, on the structure from r²SCAN+U (U = 2.4 eV on Ni), in its magnetic order", "program": "dft", "known_error": "In our tests of HSE06 on 15 magnetic insulators, beside four in which it gave no value or didn't finish, the electronic permittivity was typically 6% from the measured one, and no crystal's mean error was much over 10%, except in two compounds of Eu, whose values were 20 and 51% too high."}, "notes": ["The indices and the reflectance, at normal incidence, hold well below the gap and above the vibrations, and the polarisability is by Clausius and Mossotti's relation. A single permittivity is a mean over directions, and the single index and the reflectance follow from the mean electronic permittivity. The principal indices are listed lowest first, and the birefringence is their spread.", "Tensors have x along a and y in the plane of a and b, and a Born tensor is that of the atom at its site's listed position, with a row for each direction of the field. An element's sites are numbered in the structure's order.", "The structure's stability wasn't tested in HSE06.", "The remaining notes are on the crystal's structure and ground state.", "In our tests on oxides of divalent Mn or Ni, the gap in r²SCAN with a U was mostly too narrow, by up to 1.8 eV.", "r²SCAN+U can choose the wrong magnetic order, or give one to a crystal that really has none."], "caution": "The crystal's structure or ground state is in some doubt; see the notes after the results.", "values": {"electronic_permittivity": 2.3, "refractive_index": 1.52, "principal_refractive_indices": [1.517, 1.518, 1.518], "birefringence": 0.002, "reflectance_below_the_gap": 0.042, "electronic_polarisability_Å3_per_formula_unit": 14.9, "electronic_permittivity_tensor": [[2.31, 0, 0], [0, 2.31, 0], [0, 0, 2.3]], "born_charges_e": [{"site": "K", "mean": 1.22, "tensor": [[1.13, -0.01, 0], [0.01, 1.13, 0], [0, 0, 1.41]]}, {"site": "Ni", "mean": 2.23, "tensor": [[2.39, -0.09, 0], [0.09, 2.39, 0], [0, 0, 1.89]]}, {"site": "P", "mean": 3.51, "tensor": [[3.57, -0.21, -0.5], [-0.37, 3.29, 0.01], [-0.23, 0.56, 3.68]]}, {"site": "O1", "mean": -1.71, "tensor": [[-1.65, -0.19, 0.78], [-0.17, -1.06, 0.49], [1.0, 0.56, -2.42]]}, {"site": "O2", "mean": -1.48, "tensor": [[-1.56, 0.65, 0.11], [0.8, -1.68, -0.01], [0.17, -0.16, -1.2]]}, {"site": "O3", "mean": -1.47, "tensor": [[-1.42, -0.57, -0.23], [-0.65, -1.83, -0.25], [-0.32, -0.21, -1.15]]}]}, "structure": {"cell": {"a": 10.107, "c": 6.968}, "sites": [["K", "3a", 0, 0, 0], ["Ni", "3a", 0, 0, 0.4922], ["P", "9b", 0.1051, 0.7615, 0.3592], ["O", "9b", 0.0538, 0.7016, 0.5742], ["O", "9b", 0.0778, 0.89, 0.316], ["O", "9b", 0.1881, 0.0732, 0.6671]], "relaxed_in": "r²SCAN+U (U = 2.4 eV on Ni)", "starting_structure": "a measured one from the Crystallography Open Database"}, "ground_state": {"method": "r²SCAN+U", "program": "dft", "energy_above_hull_meV_per_atom": 0, "magnetic_order": "ferromagnetic", "kind_of_order_is_decided_in_this_method": false}, "notes_on_the_results": {"notes": ["The remaining notes are on the crystal's structure and ground state.", "The magnetic order is undecided, since the lowest states are too close to rank with confidence."]}, "run_times": {"this_property": ["HSE06 single point (14 atoms, 3×3×3 k-mesh, spin-polarised): 25 s on 16 vCPUs (AMD EPYC).", "HSE06 DFPT permittivity and Born charges with their ground state (14 atoms, 3×3×3 k-mesh, further k-points of its own for the field's response, spin-polarised): 1.7 min on 32 vCPUs (AMD EPYC).", "Together these used 61 vCPU-minutes."]}}